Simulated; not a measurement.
{"formula": "CdSnSCl2", "space_group": "Cmcm", "property": "relaxed structure and formation energy", "method": {"name": "r²SCAN+rVV10", "program": "dft", "known_error": "On layered crystals in our tests, it missed measured formation enthalpies by 0.08 eV per atom and volumes by 1.9% on average. Its competing phases and elements may have used any of our builds. Put on one zero, their energies agreed within 0.13 meV per atom in nine of ten, but about one magnetic run in fifty ended in another state."}, "notes": ["A learned potential took the relaxation's first steps, and DFT finished it. No distortion of lower symmetry was looked for, except any that an order of spins or orbitals brings, so the crystal may be unstable against one.", "The values with spin–orbit coupling rest on a further run, with no atom moved. All the others leave it out.", "The hull is built from a list of measured and predicted phases of these elements, in the same method. Most of those were relaxed by a learned potential and then loosely by DFT, which in a few left the potential's cell as it was.", "Our list of phases has no other structure of this formula, so none was compared.", "The gap in r²SCAN+rVV10 is typically 20 to 30% too narrow, by our tests."], "values": {"formation_energy_eV_per_atom": -1.074, "energy_above_hull_meV_per_atom": 0, "cohesive_energy_eV_per_atom": 3.17, "band_gap_eV": 2.83, "gap_is_direct": false, "least_direct_gap_eV": 2.91, "density_g_per_cm3": 4.5, "volume_Å3_per_atom": 24.64, "magnetic_order": "none", "formation_energy_with_spin_orbit_eV_per_atom": -1.068, "band_gap_with_spin_orbit_eV": 2.82, "least_direct_gap_with_spin_orbit_eV": 2.88, "dimensions_of_bonding": 2, "is_polar": false, "nearest_neighbours_Å": {"Cd–S": 2.55, "Sn–S": 2.65, "Cd–Cl": 2.72}, "neighbours": {"Cd": "2 S at 2.55 Å and 4 Cl at 2.72 Å [CdS₂Cl₄ octahedron, angles 85 to 95°]", "Sn": "2 S at 2.65 Å (97° apart) and 2 Cl at 2.92 Å [SnS₂Cl₂, all to one side, with angles of 79, 97 and 147°; 4 more Cl at 3.46 Å]", "S": "2 Cd at 2.55 Å and 2 Sn at 2.65 Å", "Cl": "2 Cd at 2.72 Å and 1 Sn at 2.92 Å"}, "shortest_distances_of_other_pairs_Å": {"Cd–Cd": 3.98, "Sn–Sn": 3.98}, "lowest_mixture_of_other_formulas": [{"formula": "CdCl2", "space_group": "R-3m", "share_of_atoms": 0.6, "formation_energy_eV_per_atom": -1.429, "structure_is_from": "the Materials Project"}, {"formula": "SnS", "space_group": "Pnma", "share_of_atoms": 0.4, "formation_energy_eV_per_atom": -0.522, "structure_is_from": "the Materials Project"}], "energy_above_that_mixture_meV_per_atom": -8}, "measured": ["Measured on CdSnSCl2 (orthorhombic): band gap 2.87 eV.", "Measured on CdSnSCl2 (orthorhombic): density 4.491 g/cm³ (calculated from X-ray cell)."], "structure": {"cell": {"a": 3.982, "b": 12.956, "c": 9.551}, "sites": [["Cd", "4a", 0, 0, 0], ["Sn", "4c", 0, 0.2957, 0.25], ["S", "4c", 0, 0.9309, 0.25], ["Cl", "8f", 0, 0.3602, 0.5431]], "relaxed_in": "r²SCAN+rVV10", "before_relaxation": {"source": "a calculated one from the Open Quantum Materials Database", "space_group": "Cmcm", "cell": {"a": 4.063, "b": 13.182, "c": 9.437}, "sites": [["Cd", "4a", 0, 0, 0], ["Sn", "4c", 0, 0.2933, 0.25], ["S", "4c", 0, 0.9267, 0.25], ["Cl", "8f", 0, 0.3597, 0.5473]]}}, "notes_on_the_results": {"notes": ["Through its 2 S and 4 Cl, Cd shares edges with 2 Cd and 4 Sn, and corners with 2 Cd (Cd–S–Cd 139°). Through its 2 S and 2 Cl, Sn shares edges with 4 Cd, and corners with 2 Sn (Sn–S–Sn 97°).", "The strongest bonds, judged by their lengths, form layers, and the shortest contact between those is Sn–Cl at 3.46 Å.", "The formation energy is relative to hcp Cd, grey Sn, orthorhombic S₈ and Cl₂ molecules.", "The relaxed crystal is itself among the listed phases, one from OQMD.", "No moments survive from a start with parallel spins.", "The band gap is indirect, from the zone-boundary point k = (0, 1, 0.5) to Γ. The least direct gap lies at the zone-boundary point k = (0, 1, 0). Here k is in the reciprocal axes of the conventional cell."]}, "run_times": {"relaxation_and_ground_state": ["The learned potential PET-MAD, first guess at the structure, which DFT may not use (10 atoms): 19 s on 4 vCPUs (AMD EPYC).", "r²SCAN+rVV10 single point, 2 runs (10 atoms): 8 s (24 k-points) and 20 s (48 k-points, spin-polarised) on 4 vCPUs.", "r²SCAN+rVV10 relaxation (10 atoms, 48 k-points, 9 steps): 23 s on 4 vCPUs (AMD EPYC).", "r²SCAN+rVV10 relaxation (10 atoms, 160 k-points, 2 steps): 8 s on 16 vCPUs (AMD EPYC).", "r²SCAN+rVV10 single point with band energies (10 atoms, 48 k-points, bands at 82 k-points): 5 s on 16 vCPUs (AMD EPYC).", "r²SCAN+rVV10 single point with band energies, 2 runs (10 atoms, 48 k-points): 9 s (bands at 8 k-points) and 13 s (bands at 27 k-points) on 4 vCPUs (AMD EPYC).", "r²SCAN+rVV10+SOC single point with band energies (10 atoms, 24 k-points, bands at 12 k-points): 5 s on 16 vCPUs (AMD EPYC).", "Together these used 11 vCPU-minutes."]}}